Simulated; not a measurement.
{"formula": "SiAs4Te7", "space_group": "P-3m1", "property": "phonon spectrum", "method": {"name": "harmonic phonons by finite displacements in r²SCAN+rVV10", "program": "Our DFT code for the forces and phonopy 4.13 for the interpolation, with our own scripts for the force constants and sums", "known_error": "In our tests of r²SCAN, 11 of 136 crystals with a measured structure had an imaginary mode, and in 7 crystals whose lowest mode was at 20i to 73i cm⁻¹, VASP's lay within 9 cm⁻¹ of it."}, "notes": ["The force constants are from frozen waves at 4 distinct wavevectors, on a superlattice that is at least 8 Å across.", "The band gap in r²SCAN+rVV10 is too small for Born charges, so the LO–TO splitting is left out near Γ, and the top of each band of modes may be too low. So may the highest frequency, and any gap between the bands may be too wide or not be real.", "The zone's boundary is listed only where a wave doubles the cell.", "The dispersion's lines are in the reciprocal axes of the conventional cell, and run from Γ up to the wave that doubles the primitive cell. A point with * is interpolated, which is least sure for the lowest branches, and can make a real mode imaginary. On a superlattice under 10 Å across, a low mode with * can be off by half or more, as one was in our test of HfVGe. Without the LO–TO splitting, its longitudinal modes may be too low at ζ = 0, and any interpolated point is less sure.", "A negative frequency is an imaginary one.", "The values leave out spin–orbit coupling.", "The remaining notes are on the crystal's structure and ground state.", "With spin–orbit coupling a gap in r²SCAN+rVV10 is usually too narrow, so it needn't be nearer the real one than the gap without."], "caution": "Some of these results are doubtful; see the notes after them.", "values": {"has_imaginary_modes": true, "most_imaginary_frequency_cm-1": -74, "most_imaginary_at": "Γ", "highest_frequency_cm-1": 255, "optical_frequencies_at_gamma_cm-1": [-74, -74, 13, 13, 25, 37, 37, 55, 55, 55, 70, 70, 75, 82, 82, 94, 105, 105, 109, 109, 117, 117, 122, 124, 129, 129, 170, 170, 171, 191, 198, 204, 253], "frequencies_at_zone_boundary_cm-1": {"A": [-61, -61, 9, 9, 16, 16, 16, 18, 37, 37, 55, 55, 56, 57, 57, 74, 82, 82, 98, 106, 106, 109, 109, 118, 118, 123, 124, 129, 129, 170, 170, 186, 186, 198, 204, 255], "M": [-19, -16, 32, 47, 58, 64, 67, 74, 75, 79, 79, 79, 82, 83, 85, 92, 92, 93, 97, 101, 108, 108, 110, 111, 114, 116, 119, 122, 122, 132, 145, 155, 165, 169, 188, 247], "L": [-18, -17, 34, 43, 58, 63, 70, 72, 73, 79, 79, 80, 82, 85, 86, 91, 91, 94, 98, 101, 108, 108, 110, 110, 114, 116, 119, 122, 122, 133, 144, 155, 165, 169, 188, 247]}, "dispersion_cm-1": {"(ζ, 0, 0)": {"ζ = 0": [-74, -74, 0, 0, 0, 13, 13, 25, 37, 37, 55, 55, 55, 70, 70, 75, 83, 83, 94, 105, 105, 109, 109, 117, 117, 122, 124, 129, 129, 170, 170, 171, 191, 198, 204, 253], "ζ = 1/4*": [37, 41, 45, 49, 55, 56, 58, 58, 65, 74, 76, 78, 82, 88, 90, 91, 91, 95, 101, 104, 107, 107, 108, 110, 110, 113, 120, 127, 138, 152, 157, 162, 166, 170, 186, 215], "ζ = 1/2": [-19, -16, 32, 47, 58, 64, 67, 74, 75, 79, 79, 79, 82, 83, 85, 92, 92, 93, 97, 101, 108, 108, 110, 111, 114, 116, 119, 122, 122, 132, 145, 155, 165, 169, 188, 247]}, "(ζ, ζ, 0)": {"ζ = 0": [-74, -74, 0, 0, 0, 13, 13, 25, 37, 37, 55, 55, 55, 70, 70, 75, 83, 83, 94, 105, 105, 109, 109, 117, 117, 122, 124, 129, 129, 170, 170, 171, 191, 198, 204, 253], "ζ = 1/3*": [50, 50, 54, 54, 72, 74, 78, 78, 92, 92, 93, 95, 95, 95, 100, 103, 104, 104, 105, 105, 106, 106, 106, 108, 108, 119, 124, 125, 125, 134, 137, 139, 139, 145, 197, 197], "ζ = 1/2": [-19, -16, 32, 47, 58, 64, 67, 74, 75, 79, 79, 79, 82, 83, 85, 92, 92, 93, 97, 101, 108, 108, 110, 111, 114, 116, 119, 122, 122, 132, 145, 155, 165, 169, 188, 247]}, "(0, 0, ζ)": {"ζ = 0": [-74, -74, 0, 0, 0, 13, 13, 25, 37, 37, 55, 55, 55, 70, 70, 75, 83, 83, 94, 105, 105, 109, 109, 117, 117, 122, 124, 129, 129, 170, 170, 171, 191, 198, 204, 253], "ζ = 1/4*": [-68, -68, 7, 7, 9, 13, 13, 23, 37, 37, 55, 55, 56, 65, 65, 75, 82, 82, 96, 106, 106, 109, 109, 118, 118, 122, 124, 129, 129, 170, 170, 176, 190, 198, 204, 254], "ζ = 1/2": [-61, -61, 9, 9, 16, 16, 16, 18, 37, 37, 55, 55, 56, 57, 57, 74, 82, 82, 98, 106, 106, 109, 109, 118, 118, 123, 124, 129, 129, 170, 170, 186, 186, 198, 204, 255]}}, "density_of_states": {"bin_width_cm-1": 20, "percent_of_modes": [1, 4, 11, 12, 21, 25, 8, 7, 5, 3, 1, 1, 0], "percent_imaginary": 0.6}, "mean_frequency_cm-1": null, "zero_point_energy_meV_per_atom": null, "vibrational_entropy_J_per_K_mol_atoms": null, "isochoric_heat_capacity_J_per_K_mol_atoms": null}, "structure": {"cell": {"a": 4.054, "c": 23.081}, "sites": [["Si", "1a", 0, 0, 0], ["As", "2d", "1/3", "2/3", 0.1527], ["As", "2d", "1/3", "2/3", 0.4203], ["Te", "1b", 0, 0, 0.5], ["Te", "2c", 0, 0, 0.2212], ["Te", "2d", "1/3", "2/3", 0.6486], ["Te", "2d", "1/3", "2/3", 0.9291]], "relaxed_in": "r²SCAN+rVV10", "starting_structure": "a calculated one from the Alexandria database"}, "ground_state": {"method": "r²SCAN+rVV10", "program": "our DFT code", "energy_above_hull_meV_per_atom": 73, "magnetic_order": "none"}, "notes_on_the_results": {"notes": ["With so small a gap the electrons are smeared by 0.15 eV, as a metal's are, which can put some of them across it.", "There are imaginary modes at 4 of the 4 wavevectors that were calculated. The lowest calculated mode is 74i cm⁻¹ at Γ. It has 64% of its kinetic energy on As, 24% on Te and 12% on Si, and moves the atoms mostly perpendicular to c. So the crystal would distort at 0 K, unless zero-point motion prevents it. Heat can make such a structure stable, which harmonic phonons can't show.", "The sums over the modes don't count as values, since they need every mode to be real. With every imaginary mode, which is 0.6% of all, taken as a real one of the same size, the sums over the zone give a mean frequency of 103 cm⁻¹, a zero-point energy of 19.1 meV per atom, and at 298 K an entropy of 45.2 and a heat capacity of 24.4 J/(K·mol of atoms).", "The remaining notes are on the crystal's structure and ground state.", "In r²SCAN+rVV10, a gap as narrow as this crystal's is often half the real one, or less.", "Spin–orbit coupling takes the ground state's density of states at the Fermi level from 0.00 to 0.02 per eV per atom."]}, "run_times": {"this_property": ["Our DFT code, r²SCAN+rVV10 single point (12 atoms, 216 k-points): 15 s on 4 vCPUs (AMD EPYC).", "Our DFT code, r²SCAN+rVV10 single point, 47 runs: from 22 s (12 atoms, 216 k-points) to 98 s (24 atoms, 108 k-points) on 16 vCPUs, summing to 50 min.", "phonopy, phonon spectrum and thermal properties from given force constants (12 atoms): 2 s on 4 vCPUs (AMD EPYC).", "phonopy, phonon density of states from given force constants (12 atoms): 2 s on 4 vCPUs (AMD EPYC).", "phonopy, phonon dispersion from given force constants (12 atoms): 2 s on 4 vCPUs (AMD EPYC).", "Together these used 13 vCPU-hours."]}}